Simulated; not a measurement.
{"formula": "Mg5Zn2Sn", "space_group": "I4/mcm", "property": "relaxed structure and formation energy", "method": {"name": "r²SCAN", "program": "dft", "known_error": "On alloys and other crystals with few anions or none in our tests, it missed measured formation enthalpies by 0.05 eV per atom and volumes by 1.5% on average. Its competing phases and elements may have used any of our builds. Put on one zero, their energies agreed within 0.13 meV per atom in nine of ten, but about one magnetic run in fifty ended in another state."}, "notes": ["A learned potential took the relaxation's first steps, and DFT finished it. No distortion of lower symmetry was looked for, except any that an order of spins or orbitals brings, so the crystal may be unstable against one.", "The values with spin–orbit coupling rest on a further run, with no atom moved. All the others leave it out.", "The hull is built from a list of measured and predicted phases of these elements, in the same method. Most of those were relaxed by a learned potential and then loosely by DFT, which in a few left the potential's cell as it was.", "The states at the Fermi level are averaged over about 0.1 eV.", "A label such as Mg1 counts that element's sites, in the structure's order.", "The formation energy is relative to hcp Mg, hcp Zn and grey Sn.", "Our list of phases has no other structure of this formula, so none was compared.", "r²SCAN puts grey tin, the reference for Sn, about 0.1 eV per atom too far below white tin, the metal (against the real difference in Mehl et al., arXiv:2010.07168). So a metal's formation energy can be about 0.1 eV too high for each Sn atom, as our fit to measured intermetallics also finds, with a wide scatter. That changes its energy above the hull only where elemental Sn is a competing phase."], "values": {"formation_energy_eV_per_atom": -0.086, "energy_above_hull_meV_per_atom": 74, "cohesive_energy_eV_per_atom": 1.93, "band_gap_eV": 0.0, "states_at_fermi_level_per_eV_per_atom": 0.37, "unenhanced_sommerfeld_coefficient_mJ_per_K2_per_mol_of_atoms": 0.88, "density_g_per_cm3": 3.69, "volume_Å3_per_atom": 20.89, "magnetic_order": "none", "formation_energy_with_spin_orbit_eV_per_atom": -0.086, "band_gap_with_spin_orbit_eV": 0.0, "states_at_fermi_level_with_spin_orbit_per_eV_per_atom": 0.37, "dimensions_of_bonding": 3, "is_polar": false, "nearest_neighbours_Å": {"Zn–Zn": 2.49, "Mg–Zn": 2.78, "Mg–Sn": 3.0}, "neighbours": {"Mg1": "4 Zn at 2.78 Å, 8 Mg at 3.24 Å and 2 Sn at 3.38 Å", "Mg2": "3 Zn (1 at 2.81 and 2 at 2.82 Å), 2 Sn at 3.00 Å and 4 Mg (2 at 3.24, 1 at 3.32 and 1 at 3.38 Å)", "Zn": "1 Zn at 2.49 Å and 8 Mg (2 at 2.78, 2 at 2.81 and 4 at 2.82 Å)", "Sn": "10 Mg (8 at 3.00 and 2 at 3.38 Å)"}, "lowest_mixture_of_other_formulas": [{"formula": "Mg2Sn", "space_group": "Fm-3m", "share_of_atoms": 0.375, "formation_energy_eV_per_atom": -0.26, "structure_is_from": "the Materials Project"}, {"formula": "MgZn2", "space_group": "P6_3/mmc", "share_of_atoms": 0.375, "formation_energy_eV_per_atom": -0.165, "structure_is_from": "the Materials Project"}, {"formula": "Mg", "share_of_atoms": 0.25}], "energy_above_that_mixture_meV_per_atom": 74}, "structure": {"cell": {"a": 7.028, "c": 13.538}, "sites": [["Mg", "4c", 0, 0, 0], ["Mg", "16l", 0.1672, 0.6672, 0.1411], ["Zn", "8h", 0.3748, 0.8748, 0], ["Sn", "4a", 0, 0, 0.25]], "relaxed_in": "r²SCAN", "before_relaxation": {"source": "a calculated one from the Alexandria database", "space_group": "I4/mcm", "cell": {"a": 7.102, "c": 13.535}, "sites": [["Mg", "4c", 0, 0, 0], ["Mg", "16l", 0.1633, 0.6633, 0.1433], ["Zn", "8h", 0.3713, 0.8713, 0], ["Sn", "4a", 0, 0, 0.25]]}}, "notes_on_the_results": {"notes": ["No moments survive from a start with parallel spins."]}, "run_times": {"relaxation_and_ground_state": ["The learned potential PET-MAD, first guess at the structure, which DFT may not use (16 atoms): 14 s on 4 vCPUs (AMD EPYC).", "r²SCAN single point, 4 runs (16 atoms): from 10 s (5×5×5 k-mesh, light settings) to 22 s (5×5×5 k-mesh, spin-polarised, light settings) on 4 vCPUs (AMD EPYC), summing to 68 s.", "r²SCAN relaxation (16 atoms, 147 k-points, 5 steps): 13 s on 16 vCPUs (AMD EPYC).", "r²SCAN single point with band energies (16 atoms, 147 k-points, bands at 70 k-points): 11 s on 16 vCPUs (AMD EPYC).", "r²SCAN single point with density of states (16 atoms, 75 k-points, 600-point k-mesh for the density of states): 11 s on 16 vCPUs (AMD EPYC).", "r²SCAN+SOC single point with density of states (16 atoms, 75 k-points, 600-point k-mesh for the density of states): 22 s on 16 vCPUs (AMD EPYC).", "Together these used 21 vCPU-minutes."]}}